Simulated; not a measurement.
{"formula": "MgS2", "space_group": "Pa-3", "property": "refractive index and optical absorption", "method": {"name": "r²SCAN by independent particles, moved to HSE06's gap, without excitons, local fields, phonons or spin–orbit coupling", "program": "dft", "known_error": "In our tests on 54 crystals with direct gaps over 1.2 eV, it missed the refractive index measured below the gap by 3% on average, while Abbe numbers were about a quarter too high, and absorption near the edge was often only half the measured."}, "notes": ["The onsets share the error of HSE06's gap. In our tests on 150 semiconductors to which it gave 1 to 4 eV, HSE06 missed the measured gap by 0.3 eV on average, and was up to about 1 eV too narrow in ionic ones.", "The remaining notes are on the crystal's structure and ground state.", "The gap in r²SCAN is typically 20 to 30% too narrow, by our tests."], "values": {"refractive_index_at_long_wavelengths": 2.25, "electronic_permittivity": 5.06, "refractive_index_at_589_nm": 2.33, "abbe_number": 21, "onset_of_direct_absorption_at_1_per_μm_eV": 4.0, "onset_above_band_gap_eV": 0.47, "onset_of_direct_absorption_at_10_per_μm_eV": 4.18, "direct_absorption_at_589_nm_per_μm": 0, "efficiency_of_an_ideal_solar_cell_0.5_μm_thick_by_direct_absorption_percent": 0.0}, "structure": {"cell": {"a": 6.108}, "sites": [["Mg", "4a", 0, 0, 0], ["S", "8c", 0.4011, 0.4011, 0.4011]], "relaxed_in": "r²SCAN", "starting_structure": "a calculated one from the Alexandria database"}, "ground_state": {"method": "r²SCAN", "program": "dft", "energy_above_hull_meV_per_atom": 5, "magnetic_order": "none"}, "notes_on_the_results": {"notes": ["Every transition is moved up by 0.87 eV, which makes the least direct gap 3.79 eV, as in HSE06. The band gap in HSE06 is 3.53 eV, and without phonons nothing is absorbed between the two.", "The transition across r²SCAN's least direct gap, at Γ, is forbidden or nearly so: its Kane energy 2|p|²/m is under 0.01 eV. The first transition at that point whose mean Kane energy is 1 eV or more lies 0.61 eV higher.", "Up to 11 eV, the mean ε₂, smoothed, has peaks of 4.1 at 4.8 eV and 15 at 7.5 eV."]}, "run_times": {"this_property": ["HSE06 single point with band energies (12 atoms, 54 k-points, bands at 3 k-points): 17 s on 16 vCPUs (AMD EPYC).", "r²SCAN single point with independent-particle optics, 2 runs (12 atoms, 5×5×5 k-mesh): 5 s (1 k-point for the optics, 22 empty bands) and 63 s (45 empty bands) on 4 vCPUs (AMD EPYC).", "Together these used 9.1 vCPU-minutes."]}}